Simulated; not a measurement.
{"formula": "Sc5Sb4Se", "space_group": "Immm", "property": "plasma frequency and Fermi velocity", "method": {"name": "r²SCAN", "program": "The DFT code and BoltzTraP2 26.3.1", "known_error": "In our tests on 28 metals, its plasma frequencies missed the measured ones by 13% in the median and were mostly too high, most of all in the magnets Fe and FeSn, at 1.7 and 2.6 times the measured."}, "notes": ["BoltzTraP2 interpolated the bands from 1104 irreducible k-points. The sums over the Fermi surface are at 300 K, without spin–orbit coupling. The plasma frequency is Drude's, unscreened. All electrons are taken to have one mean free path λ, which isn't calculated. Correlations that make electrons heavier are left out."], "structure": {"cell": {"a": 4.092, "b": 5.813, "c": 20.551}, "sites": [["Sc", "2a", 0, 0, 0], ["Sc", "4i", 0, 0, 0.201], ["Sc", "4i", 0, 0, 0.4043], ["Sb", "4j", 0.5, 0, 0.0994], ["Sb", "4j", 0.5, 0, 0.303], ["Se", "2d", 0.5, 0, 0.5]], "relaxed_in": "r²SCAN", "starting_structure": "a calculated one from the Alexandria database"}, "values": {"plasma_frequency_eV": 3.0, "rms_fermi_velocity_1e5_m_per_s": 5.55, "resistivity_times_mean_free_path_1e-16_ohm_m2": 31.7, "lowest_plasma_frequency_eV": 2.69, "highest_plasma_frequency_eV": 3.17, "resistivity_times_mean_free_path_along_best_axis_1e-16_ohm_m2": 29.3, "resistivity_times_mean_free_path_along_worst_axis_1e-16_ohm_m2": 37.5}, "ground_state": {"method": "r²SCAN", "program": "dft", "energy_above_hull_meV_per_atom": 10, "magnetic_order": "none"}, "notes_on_the_results": {"notes": ["The plasma frequency is 3.17 eV along b, 3.10 along a and 2.69 along c, with a root mean square of 3.00.", "The resistivity times λ is 29.3 × 10⁻¹⁶ Ω m² along b, 29.6 along a and 37.5 along c, with a harmonic mean of 31.7."]}, "run_times": {"this_property": ["r²SCAN single point with band energies, 7 runs (10 atoms, 240 k-points): from 8 s (bands at 65 k-points) to 34 s (bands at 1,104 k-points) on 16 vCPUs (AMD EPYC), summing to 2.0 min.", "BoltzTraP2, band interpolation and Boltzmann transport, 4 runs (10 atoms, 8 bands): from 4 s (176 irreducible k-points) to 12 s (1,104 irreducible k-points) on 4 vCPUs (Intel Xeon), summing to 29 s.", "Together these used 34 vCPU-minutes."]}}